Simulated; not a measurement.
{"material": "Ta₂B on InAlP₂(110)", "family": "metallic compounds on III–V and II–VI semiconductors", "design": {"semiconductor": "InAlP2", "face": "(110)", "contact": "Ta2B"}, "name": "Ta₂B on InAlP₂(110)", "semiconductor": "InAlP2", "semiconductor_face": "(110)", "contact": "Ta2B", "contact_structure": "relaxed from COD 1511330", "contact_space_group": "I4/mcm", "spin": "none, so any magnetic order is left out", "terminating_element": null, "segregated_element": null, "method": "Periodic cells of alternating semiconductor and contact, each with two interfaces and its own orientation of the contact, which takes the strain. The learned potential PET-MAD chose each cell's endings and arrangement. Our DFT code then relaxed all but the semiconductor's middle in r²SCAN (PAW, 480 eV). A barrier joins r²SCAN's Fermi level to the bulk's HSE06 band edges through the electrostatic potential in that middle, with spin–orbit coupling in the valence edge. It and the interface energy are means of the cell's two interfaces. The interface energy is against the bulk semiconductor and the strained contact, whose strain energy is the learned potential's, at the chemical potentials given, which are in the middle of any range that is left free, and against the pure element for any added atoms. That with no reservoir has each cell at the potentials that favour it least, of those that the two crystals allow with the difference between the two mixed elements held as given. A relaxation has settled once its forces are under 0.12 eV/Å and the next step promises under 0.03 eV, or once they are under 0.35 eV/Å and two steps have gained under 0.03 eV.", "check_against_measurements": {"summary": "This method failed its comparison with measurements on such contacts. Against 47 published barriers of cleanly laid contacts on III–V crystals, nearly all pure metals and two on an antimony-covered face, it was 0.30 eV off (root mean square), and 0.19 eV too low on average. The difference between two contacts on one crystal was 0.22 eV off, which is worse than the 0.17 eV of predicting none, though the difference between two semiconductors under one metal did beat that. These compounds, the ordered alloys and interface energies are unchecked. So these values are this method's, and aren't known to be a real contact's.", "properties": {}}, "notes": ["with one cell, the barrier is that of the arrangement found, and another search could give a different one", "every interface is clean and at 0 K; the search lets the outer 3 to 4 Å of each crystal mix, which for a reactive metal can take up most or all of the contact, as that may be only 11 Å thick", "the search is short and can miss the lowest arrangement, and the barriers have no image lowering or band bending", "the k-mesh is shifted to leave out the zone's centre, so states at a band's very edge aren't sampled; a negative barrier means that the Fermi level lies in the band, and its size is rough", "VASP supplied the band edges' small steps from the k-mesh to the true extrema, and the spin–orbit shift", "the two mixed elements' chemical potentials differ as the energies of formation of InP and AlP do, or as nearly as the contact allows", "InAlP₂ is an ordered crystal, which stands for the alloy with equal parts"], "caution": "Some of these results are doubtful; see the notes after them.", "electron_barrier_eV": 0.71, "hole_barrier_eV": 1.52, "hse06_band_gap_eV": 2.23, "interface_energy_J_per_m2": 0.82, "interface_energy_with_no_reservoir_J_per_m2": 1.38, "values_are": "means over the cells", "cells_without_a_result": 0, "barrier_standard_error_eV": 0.14, "barrier_standard_error_is": "from the 0.14 eV by which such a contact's cells usually scatter", "chemical_potentials_against_the_elements_eV": {"In": -0.36, "Al": -1.1, "P": -0.36, "Ta": -0.44, "B": -0.88}, "cells": [{"contact_face": "(101)", "contact_strains_percent": [6.1, -1.6], "area_angstrom2": 45.7, "formula": "Al12B14In10P26Ta32", "electron_barrier_eV": 0.71, "hole_barrier_eV": 1.52, "interface_energy_J_per_m2": 0.82, "rough_electron_barriers_at_the_semiconductors_upper_and_lower_faces_from_the_field_in_its_middle_eV": [0.65, 0.77], "k_mesh": [6, 4, 1], "largest_force_eV_per_angstrom": 0.087, "relaxation_settled": true, "thickest_mixed_layer_angstrom": 0.2, "contact_atoms": 46, "contact_atoms_over_3.6_angstrom_from_the_semiconductors": 26, "structure_from_the_learned_potential": {"lattice_angstrom": [[0.0, 5.692, 0.0], [-8.024, 0.0, 0.0], [0.473, 1.247, 37.811]], "species": ["Ta", "Ta", "B", "B", "Ta", "Ta", "B", "Ta", "Ta", "P", "Ta", "Ta", "P", "P", "P", "Al", "Al", "In", "In", "P", "P", "Al", "P", "Al", "P", "In", "In", "P", "P", "Al", "P", "Al", "P", "In", "In", "P", "P", "Al", "P", "Al", "P", "In", "In", "P", "P", "Al", "P", "Al", "P", "P", "P", "In", "In", "Al", "Al", "P", "P", "P", "Ta", "Ta", "P", "Ta", "Ta", "B", "Ta", "Ta", "B", "B", "Ta", "Ta", "Ta", "Ta", "B", "B", "Ta", "Ta", "Ta", "Ta", "B", "B", "Ta", "Ta", "Ta", "Ta", "B", "B", "Ta", "Ta", "Ta", "Ta", "B", "B", "Ta", "Ta"], "cartesian_positions_angstrom": [[-0.93, 1.621, -14.724], [-4.957, 4.484, -14.677], [-2.656, 3.452, -14.227], [-6.74, 0.596, -14.181], [-0.181, 4.35, -14.168], [-4.183, 1.458, -14.047], [-0.009, 0.615, -12.831], [-6.606, 2.471, -12.65], [-2.504, 5.378, -12.653], [-4.108, 3.409, -12.447], [-1.673, 2.506, -12.238], [-5.818, 5.389, -12.168], [-0.074, 4.336, -11.604], [-6.064, 1.47, -10.232], [-2.056, 1.26, -10.107], [-4.06, 5.702, -10.035], [-8.002, 5.857, -9.785], [-2.036, 2.853, -8.047], [-5.98, 2.837, -8.038], [-4.024, 4.417, -8.029], [-8.006, 4.359, -7.966], [-4.012, 0.0, -6.018], [-6.018, 1.294, -6.018], [-8.024, 0.0, -6.018], [-2.006, 1.294, -6.018], [-6.018, 2.846, -4.012], [-2.006, 2.846, -4.012], [-4.012, 4.398, -4.012], [-8.024, 4.398, -4.012], [-4.012, 0.0, -2.006], [-6.018, 1.294, -2.006], [-8.024, 0.0, -2.006], [-2.006, 1.294, -2.006], [-6.018, 2.846, 0.0], [-2.006, 2.846, 0.0], [-4.012, 4.398, 0.0], [-8.024, 4.398, 0.0], [-4.012, 0.0, 2.006], [-6.018, 1.294, 2.006], [-8.024, 0.0, 2.006], [-2.006, 1.294, 2.006], [-6.018, 2.846, 4.012], [-2.006, 2.846, 4.012], [-4.012, 4.398, 4.012], [-8.024, 4.398, 4.012], [-4.012, 0.0, 6.018], [-6.018, 1.294, 6.018], [-8.024, 0.0, 6.018], [-2.006, 1.294, 6.018], [-3.997, 4.396, 7.989], [-0.021, 4.358, 8.008], [-2.029, 2.831, 8.026], [-6.008, 2.847, 8.042], [-3.94, 5.804, 9.893], [-0.008, 5.711, 9.941], [-6.035, 1.226, 10.067], [-1.829, 1.518, 10.221], [-3.937, 3.678, 11.485], [-6.199, 2.752, 12.063], [-2.372, 5.615, 12.148], [-7.919, 4.671, 12.188], [-5.451, 5.673, 12.546], [-1.65, 2.769, 12.601], [-4.069, 1.843, 12.727], [-7.929, 0.958, 13.923], [-3.949, 3.807, 14.064], [-5.385, 1.848, 14.082], [-1.552, 4.68, 14.205], [-7.188, 3.65, 14.548], [-3.179, 0.835, 14.622], [-1.69, 2.835, 15.737], [-5.731, 5.676, 15.712], [-3.541, 4.679, 16.318], [-7.523, 1.834, 16.256], [-0.949, 5.578, 16.346], [-4.996, 2.724, 16.383], [-3.289, 0.95, 17.659], [-7.315, 3.799, 17.646], [-4.773, 4.696, 17.758], [-0.743, 1.848, 17.742], [-2.553, 3.68, 18.278], [-6.562, 0.837, 18.263], [-1.082, 5.702, 19.424], [-5.094, 2.852, 19.436], [-2.886, 1.838, 19.969], [-6.892, 4.685, 19.95], [-0.344, 2.738, 20.045], [-4.345, 5.58, 20.054], [-2.681, 3.805, 21.359], [-6.667, 0.967, 21.32], [-4.128, 1.853, 21.438], [-0.103, 4.703, 21.398], [-1.939, 0.846, 21.977], [-5.929, 3.698, 21.977]]}, "structure_relaxed_in_r2scan": {"lattice_angstrom": [[0.0, 5.692, 0.0], [-8.024, 0.0, 0.0], [0.546, 1.235, 37.781]], "species": ["Ta", "Ta", "B", "B", "Ta", "Ta", "B", "Ta", "Ta", "P", "Ta", "Ta", "P", "P", "P", "Al", "Al", "In", "In", "P", "P", "Al", "P", "Al", "P", "In", "In", "P", "P", "Al", "P", "Al", "P", "In", "In", "P", "P", "Al", "P", "Al", "P", "In", "In", "P", "P", "Al", "P", "Al", "P", "P", "P", "In", "In", "Al", "Al", "P", "P", "P", "Ta", "Ta", "P", "Ta", "Ta", "B", "Ta", "Ta", "B", "B", "Ta", "Ta", "Ta", "Ta", "B", "B", "Ta", "Ta", "Ta", "Ta", "B", "B", "Ta", "Ta", "Ta", "Ta", "B", "B", "Ta", "Ta", "Ta", "Ta", "B", "B", "Ta", "Ta"], "cartesian_positions_angstrom": [[-0.969, 1.649, -14.733], [-4.956, 4.491, -14.645], [-2.646, 3.472, -14.247], [-6.766, 0.633, -14.174], [-0.144, 4.375, -14.146], [-4.176, 1.481, -13.996], [-0.068, 0.669, -12.808], [-6.632, 2.471, -12.641], [-2.494, 5.385, -12.667], [-4.128, 3.441, -12.398], [-1.651, 2.499, -12.242], [-5.831, 5.425, -12.167], [-0.088, 4.308, -11.582], [-6.069, 1.488, -10.244], [-2.006, 1.252, -10.096], [-4.031, 5.746, -10.053], [-7.973, 5.827, -9.793], [-2.041, 2.85, -8.065], [-5.972, 2.833, -8.046], [-4.024, 4.431, -8.052], [-8.006, 4.347, -7.953], [-4.012, 0.0, -6.018], [-6.018, 1.294, -6.018], [-8.024, 0.0, -6.018], [-2.006, 1.294, -6.018], [-6.018, 2.846, -4.012], [-2.006, 2.846, -4.012], [-4.012, 4.398, -4.012], [-8.024, 4.398, -4.012], [-4.012, 0.0, -2.006], [-6.018, 1.294, -2.006], [-8.024, 0.0, -2.006], [-2.006, 1.294, -2.006], [-6.018, 2.846, 0.0], [-2.006, 2.846, 0.0], [-4.012, 4.398, 0.0], [-8.024, 4.398, 0.0], [-4.012, 0.0, 2.006], [-6.018, 1.294, 2.006], [-8.024, 0.0, 2.006], [-2.006, 1.294, 2.006], [-6.018, 2.846, 4.012], [-2.006, 2.846, 4.012], [-4.012, 4.398, 4.012], [-8.024, 4.398, 4.012], [-4.012, 0.0, 6.018], [-6.018, 1.294, 6.018], [-8.024, 0.0, 6.018], [-2.006, 1.294, 6.018], [-4.011, 4.411, 8.005], [-0.032, 4.358, 8.007], [-2.039, 2.822, 8.043], [-6.018, 2.845, 8.051], [-3.971, 5.823, 9.912], [-0.036, 5.692, 9.964], [-6.08, 1.238, 10.07], [-1.854, 1.516, 10.233], [-3.98, 3.703, 11.494], [-6.225, 2.751, 12.083], [-2.464, 5.633, 12.17], [-7.973, 4.664, 12.192], [-5.468, 5.693, 12.573], [-1.666, 2.758, 12.6], [-4.041, 1.824, 12.716], [-7.982, 0.958, 13.909], [-3.969, 3.806, 14.063], [-5.371, 1.84, 14.095], [-1.549, 4.693, 14.207], [-7.205, 3.67, 14.544], [-3.16, 0.843, 14.654], [-1.704, 2.85, 15.751], [-5.712, 5.678, 15.718], [-3.499, 4.675, 16.29], [-7.486, 1.838, 16.221], [-0.927, 5.605, 16.367], [-4.971, 2.74, 16.399], [-3.308, 0.946, 17.654], [-7.317, 3.803, 17.62], [-4.787, 4.702, 17.764], [-0.76, 1.868, 17.751], [-2.538, 3.696, 18.283], [-6.544, 0.863, 18.253], [-1.044, 5.7, 19.417], [-5.055, 2.844, 19.434], [-2.828, 1.836, 19.951], [-6.826, 4.696, 19.928], [-0.269, 2.766, 20.045], [-4.296, 5.584, 20.07], [-2.655, 3.797, 21.331], [-6.639, 0.969, 21.291], [-4.108, 1.867, 21.461], [-0.078, 4.73, 21.414], [-1.884, 0.855, 21.967], [-5.889, 3.713, 21.962]]}}], "notes_on_the_results": {"notes": ["in cell 1 the two interfaces together are rich in the semiconductor's anions, as the search could choose among a face's endings and add atoms; a real contact with fewer to draw on could have another barrier", "the search could add or remove atoms at the chemical potentials given, as if from a reservoir, and the interface energy includes what that gained; had the two crystals been their only source, with pure elements left over or the alloy's proportions shifted, the same cells would give 1.38 J/m², or less if those elements reacted in turn"]}, "run_times": ["structure search with the learned potential PET-MAD, 5 runs (94 to 198 atoms): 631 to 1,210 s each on 16 vCPUs (AMD EPYC, Intel Xeon).", "r²SCAN relaxation in our DFT code (94 atoms): 93 s on 16 vCPUs (AMD EPYC).", "r²SCAN single point in our DFT code (94 atoms): 298 s on 16 vCPUs (AMD EPYC)."]}